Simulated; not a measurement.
{"material": "amorphous Al₅₄Hf₄₆ oxynitride with 14% N", "family": "amorphous high-κ oxides", "design": {"base": "Hf", "second": "Al", "second_percent": 54, "third": null, "third_percent": 0, "fourth": null, "fourth_percent": 0, "nitrogen": 14}, "nominal_atomic_percent": {"Al": 20.64, "Hf": 17.58, "N": 8.65, "O": 53.14}, "method": "One cell of this glass, which learned potentials quenched from the melt and DFT then relaxed. One cell's values scatter about the glass's. Springs kept the hot anions from pairing. So fast a quench leaves more disorder than a real glass has, and the composition may really crystallise or unmix. VASP then calculated the cells in r²SCAN+rVV10 at one k-point, without spin. A cell counts as relaxed if no force is over 0.15 eV/Å. A learned potential proposes how the ions follow a strain or a field, and directions in which it slides are pinned. That can leave one cell's modulus a fifth too high. The moduli are Voigt's averages, an upper bound. Neighbours are counted within 1.32 times the cation's usual distance to its three nearest anions, and their means are over the cations. The mean bond length averages each kind of bond's median. The formation energy is from the elements' crystals and molecules, whose runs had their own cutoff and k-meshes, with no correction. The electrons' responses are plain r²SCAN's. The spectrum is of independent electrons on a finer mesh, with the empty bands raised by HSE06's shift. Tauc's line is fitted where α is 30,000 to 200,000 per cm, and no gap is given where it ends well below the cells' lowest transitions. The index is at 633 nm, from ε∞ in a finite field, with that spectrum's dispersion.", "check_against_measurements": {"summary": "Against measurements on dense films and bulk glasses of oxides and oxynitrides, this method's mean error, and its root-mean-square error in a change, were: density 1% low and 5% (45 cases); Young's modulus 18% low and 21% (29 cases); index 1% high and 3% (34 cases); dielectric constant κ 3% low and 37% (76 cases); Tauc gap 13% low and 23% (31 cases, and 1 with no value). Over amorphous materials of all sorts, they were 1% high and 2% for 50 bond lengths, and 1% high and 13% for 53 coordination numbers. No formation energy or thermal conductivity was compared.", "properties": {"density": {"bar": "met", "least_change_taken_as_resolved": "12%"}, "Young's modulus": {"bar": "missed, with an error in a change of 21% (23% among films), against a bar of 11% and 64% for predicting no change", "least_change_taken_as_resolved": "26%"}, "refractive index": {"bar": "missed, with an error in a change of 4.1% among films, against a bar of 3.5% and 19% for predicting no change", "least_change_taken_as_resolved": "7%"}, "dielectric constant κ": {"bar": "missed, with an error in a change of 37% (45% among films), against a bar of 15% and 90% for predicting no change", "least_change_taken_as_resolved": "57%"}, "Tauc gap": {"bar": "missed, with an error in a change of 23%, against a bar of 9% and 39% for predicting no change", "least_change_taken_as_resolved": "26%"}, "mean bond length": {"bar": "missed, with an error in a change of 2.7% among films, against a bar of 2% and 22% for predicting no change", "least_change_taken_as_resolved": "4%"}, "mean coordination number": {"bar": "missed, with an error in a change of 13% (15% among films), against a bar of 10% and 69% for predicting no change", "least_change_taken_as_resolved": "17%"}}}, "atoms_in_the_cell": {"Al": 20, "Hf": 17, "N": 8, "O": 52}, "density_g_per_cm3": 6.718, "youngs_modulus_gpa": 170.16, "mean_coordination": 5.351, "mean_bond_length_angstrom": 1.979, "formation_energy_ev_per_atom": -3.161, "static_dielectric_constant": 14.514, "refractive_index": 1.988, "tauc_gap_ev": 4.28, "bulk_modulus_gpa": 139.854, "shear_modulus_gpa": 65.586, "electronic_dielectric_constant": 3.837, "hse06_gap_between_levels_at_gamma_ev": 4.604, "failures": [], "structure_from_the_learned_potential": {"cubic_cell_side_angstrom": 10.394, "positions_angstrom": {"Al": [[6.254, 3.083, 6.785], [0.927, 4.14, 6.341], [8.274, 2.528, 1.457], [7.145, 6.566, 2.27], [3.159, 0.491, 7.906], [2.705, 4.042, 1.166], [0.66, 9.692, 4.405], [6.443, 1.468, 9.209], [5.267, 9.178, 9.965], [7.816, 9.347, 8.21], [9.198, 7.498, 9.993], [2.298, 0.686, 2.821], [3.079, 9.006, 1.433], [5.538, 9.247, 2.649], [0.93, 2.717, 3.519], [5.53, 3.956, 2.438], [7.735, 3.785, 9.404], [4.367, 6.404, 0.845], [3.761, 8.357, 7.36], [6.188, 6.538, 8.523]], "Hf": [[3.738, 1.516, 0.452], [1.796, 6.429, 9.522], [8.974, 6.108, 7.276], [6.692, 7.95, 5.697], [3.565, 3.524, 8.502], [8.528, 9.718, 2.081], [0.256, 0.284, 10.153], [2.684, 6.971, 3.476], [9.885, 5.419, 1.582], [6.877, 0.665, 4.876], [8.451, 4.042, 4.308], [9.272, 1.352, 7.087], [3.704, 2.57, 5.188], [0.871, 8.914, 7.226], [0.406, 3.431, 9.299], [5.172, 5.456, 5.522], [9.878, 6.911, 4.429]], "N": [[2.163, 2.485, 9.871], [8.55, 5.839, 3.262], [4.655, 10.025, 1.125], [9.939, 5.182, 5.674], [7.462, 2.355, 7.937], [4.631, 1.759, 9.066], [5.221, 7.399, 7.006], [4.629, 4.004, 6.847]], "O": [[6.89, 4.046, 5.451], [10.313, 7.303, 8.389], [9.622, 8.973, 3.528], [7.059, 2.405, 0.162], [3.648, 1.139, 3.827], [8.51, 1.86, 5.195], [1.58, 10.251, 8.693], [4.199, 9.547, 8.622], [5.788, 9.337, 4.459], [9.912, 3.509, 2.943], [3.518, 5.167, 9.94], [7.345, 9.907, 6.563], [1.662, 4.657, 7.977], [1.059, 8.067, 5.215], [2.031, 0.139, 1.05], [0.176, 2.788, 7.17], [7.074, 6.005, 6.848], [6.753, 10.089, 9.408], [6.268, 6.687, 4.234], [1.14, 4.672, 0.444], [2.16, 9.166, 3.105], [9.389, 9.147, 0.311], [0.086, 10.348, 5.992], [5.394, 7.393, 9.993], [8.307, 6.498, 0.796], [2.901, 2.017, 7.027], [7.208, 3.281, 2.729], [0.827, 6.276, 3.039], [6.986, 8.35, 2.08], [2.104, 2.62, 2.224], [7.03, 0.426, 2.864], [4.407, 3.183, 1.305], [9.473, 9.908, 8.245], [2.861, 7.629, 0.355], [8.764, 7.747, 5.936], [0.291, 6.92, 0.394], [9.068, 3.808, 0.472], [9.34, 1.076, 1.439], [7.803, 7.637, 8.718], [5.794, 5.568, 1.714], [9.181, 4.675, 8.619], [9.734, 1.748, 9.265], [5.537, 1.729, 5.776], [4.268, 7.864, 2.433], [4.699, 3.983, 4.022], [1.759, 3.44, 4.927], [0.822, 0.952, 3.713], [3.194, 5.535, 2.081], [6.436, 4.918, 9.165], [2.808, 9.645, 6.569], [3.37, 6.227, 5.08], [2.347, 7.483, 7.907]]}}, "structure_relaxed_by_dft": {"cubic_cell_side_angstrom": 10.375, "positions_angstrom": {"Al": [[6.241, 3.078, 6.773], [0.938, 4.14, 6.326], [8.252, 2.516, 1.466], [7.122, 6.568, 2.291], [3.174, 0.498, 7.901], [2.697, 4.035, 1.143], [0.666, 9.675, 4.397], [6.423, 1.45, 9.189], [5.257, 9.142, 9.941], [7.815, 9.327, 8.203], [9.171, 7.482, 9.982], [2.295, 0.694, 2.817], [3.072, 8.986, 1.439], [5.527, 9.246, 2.647], [0.933, 2.722, 3.504], [5.514, 3.955, 2.433], [7.709, 3.762, 9.391], [4.354, 6.394, 0.856], [3.745, 8.342, 7.324], [6.166, 6.507, 8.505]], "Hf": [[3.732, 1.504, 0.467], [1.785, 6.417, 9.506], [8.953, 6.102, 7.267], [6.687, 7.949, 5.7], [3.579, 3.525, 8.493], [8.512, 9.708, 2.074], [0.251, 0.29, 10.133], [2.667, 6.959, 3.474], [9.854, 5.405, 1.577], [6.869, 0.676, 4.87], [8.441, 4.024, 4.304], [9.263, 1.345, 7.074], [3.698, 2.555, 5.173], [0.875, 8.9, 7.217], [0.408, 3.429, 9.268], [5.166, 5.452, 5.504], [9.865, 6.9, 4.417]], "N": [[2.159, 2.501, 9.867], [8.535, 5.83, 3.258], [4.647, 9.999, 1.114], [9.912, 5.17, 5.661], [7.447, 2.341, 7.923], [4.604, 1.72, 9.037], [5.206, 7.377, 6.984], [4.618, 3.996, 6.825]], "O": [[6.872, 4.031, 5.435], [10.296, 7.291, 8.38], [9.604, 8.963, 3.516], [7.041, 2.367, 0.17], [3.678, 1.131, 3.788], [8.507, 1.871, 5.187], [1.589, 10.249, 8.681], [4.194, 9.509, 8.598], [5.793, 9.327, 4.45], [9.885, 3.489, 2.919], [3.504, 5.162, 9.935], [7.352, 9.899, 6.555], [1.668, 4.656, 7.958], [1.069, 8.05, 5.205], [2.027, 0.136, 1.05], [0.182, 2.79, 7.148], [7.05, 5.989, 6.839], [6.741, 10.055, 9.389], [6.274, 6.685, 4.224], [1.129, 4.666, 0.444], [2.154, 9.156, 3.107], [9.365, 9.129, 0.312], [0.078, 10.324, 5.978], [5.385, 7.362, 9.974], [8.276, 6.486, 0.795], [2.898, 2.023, 7.012], [7.186, 3.282, 2.728], [0.82, 6.259, 3.024], [6.972, 8.349, 2.077], [2.11, 2.607, 2.216], [7.022, 0.453, 2.853], [4.406, 3.187, 1.286], [9.473, 9.883, 8.243], [2.853, 7.618, 0.357], [8.751, 7.731, 5.928], [0.284, 6.906, 0.393], [9.03, 3.795, 0.468], [9.341, 1.078, 1.434], [7.791, 7.614, 8.692], [5.777, 5.566, 1.722], [9.143, 4.661, 8.601], [9.716, 1.747, 9.229], [5.522, 1.718, 5.776], [4.26, 7.852, 2.436], [4.684, 3.975, 4.01], [1.764, 3.441, 4.911], [0.83, 0.961, 3.725], [3.178, 5.522, 2.08], [6.381, 4.869, 9.134], [2.801, 9.644, 6.549], [3.348, 6.213, 5.081], [2.341, 7.473, 7.891]]}}, "run_times": ["melt and quench on the learned potential PET-MAD-S 1.6 (with VASP's single points, to correct its pressure), 6 runs (97 to 102 atoms): 4,906 to 5,491 s each on 4 vCPUs (AMD EPYC).", "r²SCAN+rVV10 relaxation in VASP, 6 runs (97 to 102 atoms): 179 to 597 s each on 16 vCPUs (AMD EPYC, Intel Xeon).", "r²SCAN response to a field in VASP, 4 runs (97 to 102 atoms): 726 to 1,100 s each on 16 vCPUs (AMD EPYC, Intel Xeon).", "r²SCAN+rVV10 force constants in VASP, 4 runs (97 to 102 atoms): 392 to 576 s each on 16 vCPUs (AMD EPYC).", "r²SCAN+rVV10 elastic constants in VASP, 6 runs (97 to 102 atoms): 635 to 1,120 s each on 16 vCPUs (AMD EPYC).", "HSE06 levels in VASP, 4 runs (97 to 102 atoms): 131 to 194 s each on 16 vCPUs (AMD EPYC, Intel Xeon).", "r²SCAN optical spectrum in VASP, 4 runs (97 to 102 atoms): 330 to 740 s each on 16 vCPUs (AMD EPYC, Intel Xeon)."]}